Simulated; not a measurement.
{"formula": "Ba3Rh2In3", "space_group": "Cmcm", "property": "optical response and colour of a metal", "method": {"name": "r²SCAN", "program": "dft", "known_error": "In our tests on 21 metals, its reflectance near 633 nm missed the measured one by 4 percentage points in the median, but by 19 to 28 in copper, TiN and AuAl₂, and in an earlier test by 38 in VN."}, "notes": ["The spectrum is that of independent particles, without local fields or spin–orbit coupling. The free electrons' damping isn't calculated, but taken as 0.1 eV. The transitions between bands are smeared by 0.1 eV, and their lifetimes, which would smooth peaks and dips, are left out.", "A reflectance is a flat surface's at normal incidence, and the colour is that of its mirror reflection in daylight. They and ε are means over polarisations. The film is free-standing and has that mean ε, and the sunlight is AM1.5G. The sphere is far smaller than the wavelength, and a value for a range is a mean over photon energy.", "The lowest plasmon is taken as the first energy at which ε₁ rises through zero with an ε₂ under 2, or under 5 if that zero is sharp. The strongest peak of energy loss can lie far higher. Over 8 eV ε₁ often grazes zero, so the plasmon can be many eV wide, and another zero could have counted. Its energy hasn't been tested against measurement."], "structure": {"cell": {"a": 4.513, "b": 12.562, "c": 17.13}, "sites": [["Ba", "4c", 0, 0.15, 0.25], ["Ba", "8f", 0, 0.4448, 0.1036], ["Rh", "8f", 0, 0.2626, 0.612], ["In", "4c", 0, 0.8514, 0.25], ["In", "8f", 0, 0.1733, 0.0373]], "relaxed_in": "r²SCAN", "starting_structure": "a calculated one from the Alexandria database"}, "values": {"unscreened_plasma_energy_of_free_electrons_eV": 2.52, "least_unscreened_plasma_energy_over_polarisations_eV": 1.68, "polarisation_of_plasmon_and_onset": "along a", "lowest_plasmon_eV": 9.58, "interband_onset_eV": null, "reflectance_percent": {"450 nm": 52, "550 nm": 53, "633 nm": 56, "650 nm": 56}, "permittivity_at_633_nm": {"ε1": -4.1, "ε2": 16}, "interband_ε2": {"0.5 eV": 64, "0.75 eV": 45, "1 eV": 30, "1.25 eV": 22, "1.5 eV": 17, "2 eV": 15, "3 eV": 7.4, "5 eV": 3.6}, "plasmonic_quality_−ε1/ε2_at_633_nm": 0.26, "colour_CIELAB": {"L*": 79, "a*": 0, "b*": 2, "C*": 2}, "sunlight_absorbed_by_an_opaque_piece_percent": 42, "daylight_through_a_10_nm_film_percent": 32, "width_of_hyperbolic_range_eV": 0.0, "absorption_of_a_small_sphere_in_water_um2_per_um3": {"400 to 700 nm": 25, "700 to 1350 nm": 6.8}, "mean_interband_ε2_from_800_to_2500_nm": 33}, "ground_state": {"method": "r²SCAN", "program": "dft", "energy_above_hull_meV_per_atom": 25, "magnetic_order": "none"}, "notes_on_the_results": {"notes": ["The free electrons' plasma energy is 2.52 eV (3.2 along a, 1.7 along b and 2.4 along c). The plasmon is given for light polarised along a, where the crystal conducts best. That polarisation's ε₁ first rises through zero at 4.67 eV, but with an ε₂ of 2.8 that is too damped to count as a plasmon. With such a loss a zero counts only if its width is under a fifth of its energy, and this one's width is 2.26 eV. The lowest zero that is sharp, or has little loss, is the plasmon at 9.58 eV.", "Up to 8 eV, the mean ε₂ of the transitions between bands has a local peak of 4.2 at 6.4 eV. For light polarised along a, the ε₂ of the transitions between bands is already over 1 at 0.3 eV, the lowest energy that is looked at, so no onset is given. A clear window, in which it stays under 1 just above the plasmon, is looked for only where the plasmon lies under 5 eV.", "At 633 nm, by axis, ε is −5.3 + 16i along a, 0.34 + 17i along b and −7.4 + 14i along c. Depending on the polarisation, it reflects 58% along a, 50% along b and 61% along c, a contrast of 11 points.", "Between 0.5 and 5 eV, a small sphere of it in water absorbs with its most prominent peak at 4.19 eV, where its cross-section for each volume is 94 μm² per μm³ and ε is −1.5 + 3.1i for the polarisation that absorbs most. The sphere's plasmon needs ε₁ near −3.5 and a small ε₂.", "From 4.67 eV to 5.41 eV, ε₁ is negative for one polarisation and positive for another, and that is the widest of several such stretches. But to count as hyperbolic it has to be larger in size than ε₂ in both, and no such range is 0.05 eV wide. Within that stretch it comes nearest at 4.79 eV, where ε is 0.26 + 2.9i along a, 0.51 + 3.4i along b and −0.53 + 3.5i along c."]}, "run_times": {"this_property": ["r²SCAN single point with independent-particle optics (16 atoms, 180 k-points, 288 bands, k·p interpolation between the k-points): 1.7 min on 16 vCPUs (AMD EPYC)."]}}